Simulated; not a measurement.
{"formula": "SrTe2O6", "space_group": "P312", "property": "orbital make-up of the electronic states", "method": {"name": "r²SCAN, with Löwdin's projections of the states", "program": "our DFT code", "known_error": "In our tests on 61 crystals, our DFT code and VASP agreed within 0.05 eV on a centre and 1 point on a share nine times in ten, but another choice of orbitals often changes a share by 10 to 60% of itself, and typically moves a centre by 0.1 eV, or by 0.3 for an early metal's d and 0.7 for a metal's p."}, "notes": ["Our DFT code projects the states on free atoms' orbitals, made orthogonal by Löwdin's method, and our own script averages over energy, so counts and shares are approximate.", "A shell's centre is the mean energy of the middle 80% of its filled states, over all its element's atoms, and its marks are the means around their 10% and 90% points. Its count includes its share of the bonds, so a formally empty shell has one too.", "What a shell has below the lowest energy that is counted, as in the 2s bands of N, O and F, is left out, so its count can be short.", "Energies are from the valence-band top, and states are counted down to −12 eV, or −17 for Te 5s. A shell may have gaps between its marks, so its centre is a mean and needn't be a level. Weight in a distant band can pull a mark far out, and the centre too.", "The shares of the highest filled and the lowest empty state are means over any states that are degenerate with them. Those within 0.3 eV can differ, since a flatter band nearby can outweigh that state.", "The rest of the states lies in shells that aren't named, such as most elements' outer s, or in no orbital, as between the atoms. Most metals' empty p shells aren't projected on, so their neighbours' counts and shares take in part of that weight.", "The empty d shell of Sr is projected on for the shares, and not for the counts.", "The d shell of Sr is wide enough to take in part of the neighbours' states, so its weight in the filled states can be too high.", "These states are calculated without spin–orbit coupling, which would split Te 5p.", "The remaining notes are on the crystal's structure and ground state.", "The gap in r²SCAN is typically 20 to 30% too narrow, by our tests."], "caution": "The crystal's structure or ground state is in some doubt; see the notes after the results.", "structure": {"cell": {"a": 5.53, "c": 5.237}, "sites": [["Sr", "1a", 0, 0, 0], ["Te", "1d", "1/3", "2/3", 0.5], ["Te", "1f", "2/3", "1/3", 0.5], ["O", "6l", 0.0334, 0.3884, 0.7085]], "relaxed_in": "r²SCAN", "starting_structure": "a calculated one from the Open Quantum Materials Database"}, "values": {"filled_shells": {"Te 5s": {"electrons_per_atom": 1.2, "centre_eV": -9.56, "lower_mark_eV": -12.4, "upper_mark_eV": -0.2}, "Te 5p": {"electrons_per_atom": 1.5, "centre_eV": -6.13, "lower_mark_eV": -7.1, "upper_mark_eV": -4.3}, "O 2p": {"electrons_per_atom": 5.0, "centre_eV": -3.62, "lower_mark_eV": -6.8, "upper_mark_eV": -1.8}}, "shares_within_0.3_eV_of_the_valence_band_top_percent": {"O 2p": 70, "Te 5s": 24, "Sr 4d": 2, "the rest": 4}, "shares_within_0.3_eV_of_the_conduction_band_bottom_percent": {"Te 5p": 53, "O 2p": 27, "Te 5s": 3, "the rest": 16}, "shares_of_the_highest_filled_state_percent": {"O 2p": 72, "Te 5s": 24, "Sr 4d": 1, "the rest": 3}, "shares_of_the_lowest_empty_state_percent": {"Te 5p": 58, "O 2p": 24, "the rest": 18}}, "ground_state": {"method": "r²SCAN", "program": "our DFT code", "energy_above_hull_meV_per_atom": 119, "magnetic_order": "none"}, "notes_on_the_results": {"notes": ["The remaining notes are on the crystal's structure and ground state.", "Another structure of this formula, one built by analogy with a form of BaTe₂O₆, in space group Cmcm, lies 58 meV per atom below the crystal."]}, "run_times": {"this_property": ["Our DFT code, r²SCAN single point with density of states, 2 runs (9 atoms, 180 k-points, 1,584-point k-mesh for the density of states): 13 to 16 s each on 16 vCPUs (AMD EPYC).", "Of these, the runs added for the analysis of the shells (methods run: r²SCAN) used 3.5 vCPU-minutes.", "Of these, the runs added for the analysis of the band edges (methods run: r²SCAN) used 4.3 vCPU-minutes.", "A calculation may also rest on runs that weren't added for it."]}}